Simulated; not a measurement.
{"formula": "Hf3Pd2AuAl3", "space_group": "P-62m", "property": "orbital make-up of the electronic states", "method": {"name": "r²SCAN, with Löwdin's projections of the states", "program": "our DFT code", "known_error": "In our tests on 61 crystals, our DFT code and VASP agreed within 0.05 eV on a centre and 1 point on a share nine times in ten, but another choice of orbitals often changes a share by 10 to 60% of itself, and typically moves a centre by 0.1 eV, or by 0.3 for an early metal's d and 0.7 for a metal's p."}, "notes": ["Our DFT code projects the states on free atoms' orbitals, made orthogonal by Löwdin's method, and our own script averages over energy, so counts and shares are approximate.", "A shell's centre is the mean energy of the middle 80% of its filled states, over all its element's atoms, and its marks are the means around their 10% and 90% points. Its count includes its share of the bonds, so a formally empty shell has one too.", "Energies are from the Fermi level, and states are counted down to −12 eV, or −17 for Hf 5d and Al 3p. A shell may have gaps between its marks, so its centre is a mean and needn't be a level. Weight in a distant band can pull a mark far out, and the centre too.", "Densities of states are of both spins, and are converged to about 5%, except beside narrow peaks and in dips. Those at the Fermi level are averaged over about 0.1 eV, so beside a steep edge they take in its tail.", "The rest of the states lies in shells that aren't named, such as most elements' outer s, or in no orbital, as between the atoms. Most metals' empty p shells aren't projected on, so their neighbours' counts and shares take in part of that weight.", "These states are calculated without spin–orbit coupling, which would split Au 5d and Hf 5d."], "values": {"filled_shells": {"Hf 5d": {"electrons_per_atom": 2.9, "centre_eV": -2.41, "lower_mark_eV": -5.8, "upper_mark_eV": -0.3}, "Pd 4d": {"electrons_per_atom": 9.1, "centre_eV": -4.14, "lower_mark_eV": -5.1, "upper_mark_eV": -2.6}, "Au 5d": {"electrons_per_atom": 9.4, "centre_eV": -6.39, "lower_mark_eV": -7.4, "upper_mark_eV": -4.8}, "Al 3p": {"electrons_per_atom": 2.5, "centre_eV": -3.27, "lower_mark_eV": -7.2, "upper_mark_eV": -0.5}}, "states_at_the_fermi_level_per_eV_per_atom": 0.46, "mean_states_per_eV_per_atom_in_ranges_from_the_fermi_level": {"−1.5 to 0 eV": 0.6, "−0.3 to 0 eV": 0.67, "0 to 0.3 eV": 0.39, "0 to 1.5 eV": 0.56}, "shares_at_the_fermi_level_percent": {"Hf 5d": 58, "Al 3p": 18, "Pd 4d": 8, "Au 5d": 2, "the rest": 14}, "states_at_the_fermi_level_per_eV_per_atom_of_its_element": {"Hf 5d": 0.79, "Pd 4d": 0.17, "Au 5d": 0.067, "Al 3p": 0.25}}, "structure": {"cell": {"a": 6.802, "c": 3.967}, "sites": [["Hf", "3f", 0.4211, 0, 0], ["Pd", "2d", "1/3", "2/3", 0.5], ["Au", "1a", 0, 0, 0], ["Al", "3g", 0.7476, 0, 0.5]], "relaxed_in": "r²SCAN", "starting_structure": "a calculated one from the Open Quantum Materials Database"}, "ground_state": {"method": "r²SCAN", "program": "our DFT code", "energy_above_hull_meV_per_atom": 61, "magnetic_order": "none"}, "notes_on_the_results": {"notes": ["Within 1.5 eV of the Fermi level the density of states, per eV and atom and averaged over about 0.1 eV, is highest (1.24) at +1.05 eV. It stays above half of that from +0.83 to +1.28 eV. Within 1.5 eV of the Fermi level it is lowest (0.22) at +0.60 eV."]}, "run_times": {"this_property": ["Our DFT code, r²SCAN single point with density of states (9 atoms, 324 k-points, 2,057-point k-mesh for the density of states): 1.7 min on 4 vCPUs (Intel Xeon)."]}}